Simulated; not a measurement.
{"subject": "Segregation of P in place of Si to the Σ3 (111)[1-10] symmetric tilt boundary of NiSi2 (fluorite)", "series": ["Guests in place of Si at the Σ3 (111)[1-10] symmetric tilt boundary of NiSi2 (fluorite), in which the guest changes", "P in place of Si at the grain boundaries of NiSi2 (fluorite), in which the boundary changes"], "method": "Plane-wave PAW r²SCAN, at a cutoff of 480 eV, with no spin–orbit coupling, zero-point energy or entropy. The periodic cell has 210 sites and one guest for every 0.88 nm² of the boundary, 10.1 Å from its images. Its size is fixed, and its second boundary, whose atoms are held, is 16.4 Å away. The learned potential PET-MAD proposed forms at the boundary from 20 starts. r²SCAN relaxed 2 of those forms, mostly the likeliest to be lowest. The perfect crystal, in a cell of 96 sites, was searched likewise. Throughout, the perfect crystal included, the guest replaces one Si atom. It may prefer another sort of site, which isn't compared here. A guest beside a vacancy wasn't tried, and a large one may lie lower there. Relaxations ran to 0.015 eV/Å, looser than the program's default, on 4 k-points with a Gaussian smearing of 0.25 eV. Each energy is a single point on 21 k-points, at a smearing of 0.15 eV, with a search for lower electronic states, extrapolated to no smearing. In those the program solves a few k-points and interpolates to the rest, which isn't its default, and the search's trials take a coarser mesh. The other cells' meshes are about as dense. The other methods are such single points on r²SCAN's lowest structures, scaled to their own volume of NiSi2: PBEsol (360 eV, lengths × 1.0007) and RPBE (360 eV, lengths × 1.0174). Neighbours are an element's atoms up to 1.25 times as far as its nearest. A segregation energy is a form's energy less that of the guest's lowest form in the perfect crystal, so a negative one means that the boundary binds it. Whether the guest would dissolve or precipitate isn't tested.", "known_errors": "In our tests on 6 cases in conducting compounds, twice the area moved the lowest segregation energy by 0.03 eV on average (3% of the mean size, and at most 0.05 eV), and the change in the work of separation by 0.02 eV on average (2% of the mean size, and at most 0.03 eV). Harder searches on other potentials found a form over 0.05 eV lower, in the bulk or at the boundary, in 1 of 20 random cases, and on the faces in 1 of 20. The wider cells were of NiAl, RuAl and TiN, the searches were in those, ZrN and TaN, and neither had a silicide or an antisite. ", "lab_check": "Too few measurements could be compared to pass or fail our segregation energies in conducting compounds. Against the only one, a loosely measured free energy in NiAl, r²SCAN bound the guest too strongly, by 438% of the measured size.", "clean_boundary": {"method": "r²SCAN", "crystal": "fluorite", "sigma": 3, "disorientation_deg": 60.0, "energy_J_m2": 0.639, "excess_volume_A": 0.82, "work_of_separation_J_m2": 1.59, "roomiest_hole_radius_A": 2.51, "roomiest_hole_radius_in_the_bulk_A": 2.33, "repeat_in_coincidence_cells": 1, "found_by": "A search of 7,980 trials on interatomic potentials, ranked by the learned PET-MAD, varied the grains' slide, the boundary's number of atoms and its repeat, at the crystal's composition. r²SCAN relaxed the lowest candidates, and this is the lowest of those that ended soundly, or the simplest that ties with it."}, "in_the_perfect_crystal": [{"form": "in place of Si", "r²SCAN": {"site_without_the_guest": {"neighbours": "4 Ni at a mean 2.33 Å and 6 Si at a mean 2.69 Å", "Voronoi_volume_A3": 14.0}, "guest_to_neighbours_A": {"Ni": [2.34, 2.34, 2.35, 2.35], "Si": [2.72, 2.73, 2.73, 2.73, 2.73, 2.73]}, "guest_Voronoi_volume_A3": 14.5, "largest_move_of_the_host_A": 0.04, "guest_Bader_charge_e": -0.34}}], "at_the_boundary": [{"form": "in place of Si, 1.2 Å from the plane (the roomiest site)", "such_places_per_nm2": 15.92, "r²SCAN": {"site_without_the_guest": {"neighbours": "3 Ni at a mean 2.37 Å and 4 Si at a mean 2.58 Å", "Voronoi_volume_A3": 17.7}, "guest_to_neighbours_A": {"Ni": [2.32, 2.32, 2.33], "Si": [2.34, 2.73, 2.73, 2.73]}, "guest_Voronoi_volume_A3": 17.6, "largest_move_of_the_host_A": 0.08, "guest_Bader_charge_e": -0.61, "segregation_energy_eV": -0.95}}, {"form": "in place of Si, 2.7 Å from the plane (the tightest site)", "such_places_per_nm2": 15.92, "r²SCAN": {"site_without_the_guest": {"neighbours": "4 Ni at a mean 2.32 Å and 6 Si at a mean 2.70 Å", "Voronoi_volume_A3": 13.9}, "guest_to_neighbours_A": {"Ni": [2.22, 2.22, 2.23, 2.4], "Si": [2.7, 2.71, 2.71, 2.77, 2.78, 2.78]}, "guest_Voronoi_volume_A3": 14.0, "largest_move_of_the_host_A": 0.07, "guest_Bader_charge_e": -0.31, "segregation_energy_eV": -0.1}}], "lowest_form": {"segregation_energy_eV": {"r²SCAN": -0.95, "PBEsol": -0.79, "RPBE": -0.74}, "agreement": "The methods agree on the sign. In r²SCAN, PBEsol and RPBE the boundary binds the guest. They span 0.21 eV, or 22% of the largest."}, "structure": {"about": "The lowest form at the boundary, relaxed in r²SCAN, in Å, from the guest outwards. The boundary is normal to z.", "cell": [[9.521, -3.298, 0.0], [7.617, 6.597, 0.0], [0.0, 0.0, 32.734]], "atoms": "P 0.00 0.00 0.00; Ni 1.85 1.07 -0.91; Ni -1.85 1.06 -0.91; Ni 0.00 -2.14 -0.91; Si 0.00 0.00 2.34; Si 0.00 2.23 -1.57; Si 1.93 -1.12 -1.57; Si -1.93 -1.12 -1.57; Si 1.89 3.30 -0.06; Si -3.81 -0.01 -0.06; Si 3.81 -0.01 -0.06; Si 1.91 -3.29 -0.06; Si -1.90 3.30 -0.06; Si -1.91 -3.30 -0.06; Si 0.00 -2.18 -3.16; Si -1.89 1.09 -3.16; Si 1.89 1.09 -3.16; Ni -1.90 1.09 3.21; Ni 1.90 1.09 3.21; Ni 0.00 -2.19 3.21; Si 0.00 2.20 3.80; Si -1.91 -1.10 3.80; Si 1.91 -1.10 3.80; Si -3.80 0.00 2.34; Si -1.90 3.29 2.34; Si -1.90 -3.30 2.34; Si 1.90 3.30 2.34; Si 1.91 -3.29 2.34; Si 3.81 0.00 2.34; Ni -0.01 4.41 -0.95; Ni 3.82 -2.20 -0.95; Ni -3.82 -2.22 -0.95; Ni 1.91 -1.10 -3.99; Ni -1.90 -1.10 -3.99; Ni 0.00 2.20 -3.99; Si 3.78 2.17 -1.49; Si -3.77 2.19 -1.49; Si -0.01 -4.37 -1.49; Si 0.00 0.00 -4.71; Si -3.81 -2.20 -3.18; Si 3.81 -2.20 -3.18; Si 0.00 4.40 -3.18; Ni 0.00 4.40 3.21; Ni -3.81 -2.20 3.22; Ni 3.81 -2.20 3.21; Si -3.80 2.20 3.79; Si 3.81 2.19 3.79; Si 0.00 -4.40 3.79; Si 0.00 -2.19 5.44; Si -1.90 1.10 5.44; Si 1.91 1.10 5.44; Ni 5.71 1.10 -0.94; Ni 0.00 -4.38 -3.95; Ni -3.79 2.19 -3.95; Ni 3.80 2.19 -3.95; Si -5.71 -1.10 -1.52; Si 1.90 -3.30 -4.70; Si -1.91 -3.30 -4.69; Si -3.81 0.00 -4.70; Si 3.82 0.00 -4.69; Si 1.90 3.30 -4.70; Si -1.91 3.31 -4.69; Si 5.71 1.10 -3.16; Ni -1.90 -1.10 6.25; Ni 1.91 -1.10 6.25; Ni 0.00 2.20 6.25; Ni 5.71 1.10 3.21; Si -1.90 -1.09 -6.29; Si 1.91 -1.09 -6.29; Si 0.00 2.20 -6.29; Si -5.71 -1.10 3.79; Si 0.00 0.00 6.97; Si -3.80 -2.19 5.45; Si 3.81 -2.19 5.45; Si 0.00 4.40 5.45; Ni -5.71 -1.10 -3.97; Ni 0.00 0.01 -7.06; Ni 0.00 -4.39 6.24; Ni -3.80 2.20 6.24; Ni 3.81 2.20 6.24; Si 0.00 -4.39 -6.27; Si -3.80 2.20 -6.27; Si 3.81 2.20 -6.27; Si -1.90 -3.29 6.97; Si -3.80 0.00 6.97; Si 1.91 -3.29 6.97; Si -1.90 3.30 6.97; Si 3.81 0.00 6.97; Si 1.91 3.30 6.97; Si 5.72 1.10 5.44; Ni -1.91 -3.30 -7.04; Ni 3.82 0.00 -7.04; Ni -1.90 3.31 -7.04; Ni 1.90 -3.29 -7.05; Ni -3.81 0.01 -7.05; Ni 1.91 3.30 -7.05; Si 0.00 -2.20 -7.81; Si -1.90 1.11 -7.81; Si 1.91 1.10 -7.81; Ni -5.71 -1.10 6.25; Si -5.71 -1.09 -6.28; Si -1.90 -1.09 8.55; Si 1.91 -1.09 8.55; Si 0.00 2.21 8.55; Si -3.81 -2.19 -7.81; Si 3.81 -2.19 -7.81; Si 0.00 4.40 -7.81; Ni 0.00 0.01 9.32; Si 0.00 0.01 -9.40; Si 0.00 -4.39 8.55; Si -3.80 2.21 8.55; Si 3.81 2.21 8.55; Si 5.71 1.11 -7.81; Ni -1.90 -3.29 9.32; Ni 1.91 -3.29 9.32; Ni -3.81 0.01 9.32; Ni 3.81 0.01 9.32; Ni -1.90 3.31 9.32; Ni 1.91 3.31 9.32; Si -1.90 -3.29 -9.39; Si 1.91 -3.29 -9.40; Si 3.81 0.01 -9.39; Si -3.81 0.01 -9.40; Si -1.90 3.31 -9.39; Si 1.91 3.31 -9.40; Si 0.00 -2.19 10.08; Si -1.90 1.11 10.08; Si 1.91 1.11 10.08; Si -5.71 -1.09 8.55; Ni 0.00 -2.19 -10.12; Ni -1.90 1.11 -10.12; Ni 1.91 1.11 -10.12; Si -3.81 -2.19 10.09; Si 3.81 -2.19 10.09; Si 0.00 4.40 10.09; Ni -3.80 -2.19 -10.12; Ni 3.81 -2.19 -10.12; Ni 0.00 4.41 -10.12; Si -1.90 -1.09 -10.92; Si 1.91 -1.09 -10.92; Si 0.00 2.21 -10.92; Si 5.71 1.11 10.09; Si 0.00 0.01 11.67; Ni 5.72 1.11 -10.12; Si 0.00 -4.39 -10.92; Si -3.81 2.21 -10.92; Si 3.81 2.21 -10.92; Si -1.90 -3.29 11.67; Si 1.91 -3.29 11.67; Si -3.81 0.01 11.67; Si 3.81 0.01 11.67; Si -1.90 3.31 11.67; Si 1.90 3.31 11.67; Si -5.71 -1.09 -10.92; Ni 0.00 -2.19 12.39; Ni -1.90 1.11 12.39; Ni 1.91 1.11 12.39; Si 0.01 -2.18 -12.57; Si -1.90 1.12 -12.57; Si 1.91 1.12 -12.57; Ni -3.81 -2.19 12.39; Ni 3.81 -2.19 12.39; Ni 0.00 4.41 12.39; Si -3.80 -2.18 -12.57; Si 3.82 -2.18 -12.57; Si 0.01 4.41 -12.57; Ni -1.90 -1.08 -13.15; Ni 1.91 -1.08 -13.15; Ni 0.01 2.21 -13.15; Si -1.90 -1.09 13.19; Si 1.91 -1.09 13.19; Si 0.00 2.21 13.19; Ni 5.71 1.11 12.39; Si 5.72 1.12 -12.57; Ni 0.01 -4.38 -13.15; Ni -3.80 2.22 -13.15; Ni 3.82 2.21 -13.15; Si 0.00 -4.39 13.19; Si -3.81 2.21 13.19; Si 3.81 2.21 13.19; Si 0.01 0.01 -14.03; Ni -5.71 -1.08 -13.15; Si -5.71 -1.09 13.19; Si -1.90 -3.28 -14.03; Si 1.91 -3.28 -14.03; Si -3.80 0.01 -14.03; Si 3.82 0.01 -14.03; Si -1.90 3.31 -14.03; Si 1.91 3.31 -14.03; Si 0.01 -2.18 14.85; Si -1.90 1.12 14.85; Si 1.91 1.12 14.85; Si -3.80 -2.18 14.85; Si 3.81 -2.18 14.85; Si 0.01 4.41 14.85; Ni -1.90 -1.08 15.42; Ni 1.91 -1.08 15.42; Ni 0.01 2.21 15.42; Si 5.72 1.12 14.85; Ni 0.01 -4.38 15.42; Ni -3.80 2.21 15.42; Ni 3.81 2.21 15.42; Si 0.01 0.01 16.30; Ni -5.71 -1.08 15.42; Si -1.90 -3.28 16.30; Si 1.91 -3.28 16.30; Si -3.80 0.01 16.30; Si 3.82 0.01 16.30; Si -1.90 3.31 16.30; Si 1.91 3.31 16.30"}, "run_times": ["relaxations with the learned potential PET-MAD, which propose the guest's sites, 2 runs (96 to 210 atoms): 55 to 155 s each on 16 vCPUs (AMD EPYC, Intel Xeon).", "r²SCAN relaxation, 2 runs (96 atoms): 52 to 74 s each on 8 vCPUs (AMD EPYC).", "r²SCAN single point, with a search for lower electronic states, in the DFT code, 2 runs (96 atoms): 378 to 416 s each on 8 vCPUs (AMD EPYC).", "PBEsol stresses of the perfect crystal, for its lattice, in the DFT code (3 atoms): 6 s on 16 vCPUs (AMD EPYC).", "PBEsol single point, with a search for lower electronic states, in the DFT code, 2 runs (96 atoms): 137 to 155 s each on 8 vCPUs (AMD EPYC).", "RPBE stresses of the perfect crystal, for its lattice, in the DFT code (3 atoms): 6 s on 16 vCPUs (AMD EPYC).", "RPBE single point, with a search for lower electronic states, in the DFT code, 2 runs (96 atoms): 125 to 210 s each on 8 vCPUs (AMD EPYC).", "r²SCAN relaxation (210 atoms): 12 s on one H200.", "r²SCAN relaxation, 3 runs (210 atoms): 180 to 222 s each on 16 vCPUs (AMD EPYC 9755, Intel Xeon 6975P-C).", "r²SCAN single point, with a search for lower electronic states, in the DFT code, in which at least one calculation stopped for want of memory (210 atoms): 977 s on 16 vCPUs (AMD EPYC).", "r²SCAN single point, with a search for lower electronic states, in the DFT code (210 atoms): 56 s on one H200.", "r²SCAN single point, with a search for lower electronic states, in the DFT code, 2 runs (210 atoms): 798 to 1,101 s each on 16 vCPUs (AMD EPYC).", "PBEsol single point, with a search for lower electronic states, in the DFT code (210 atoms): 397 s on 16 vCPUs (Intel Xeon).", "PBEsol single point, with a search for lower electronic states, in the DFT code (210 atoms): 24 s on one H200.", "RPBE single point, with a search for lower electronic states, in the DFT code (210 atoms): 731 s on 16 vCPUs (Intel Xeon).", "RPBE single point, with a search for lower electronic states, in the DFT code (210 atoms): 28 s on one H200."]}